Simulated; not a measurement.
{"formula": "Y6CuSe5", "space_group": "C2/m", "property": "electric field gradients and quadrupole couplings", "method": {"name": "r²SCAN", "program": "dft", "known_error": "In our tests on 74 crystals, 83 quadrupole couplings of various elements lay typically 10% from the measured ones, and within 25% four times in five, though small ones can be far off."}, "notes": ["The gradients are for atoms at rest. Vzz is the tensor's principal value of largest size. A coupling is the size of eQVzz/h, for the isotope's tabulated quadrupole moment Q (Stone, IAEA, INDC(NDS)-0833, 2021). A site's number counts its element's sites in the structure's order."], "caution": "Some of these results are doubtful; see the notes after them.", "values": {"sites": {"Y1": {"Vzz_1e21_V_per_m2": -4.51, "asymmetry": 0.05}, "Y2": {"Vzz_1e21_V_per_m2": -4.59, "asymmetry": 0.03}, "Cu": {"Vzz_1e21_V_per_m2": 0.71, "asymmetry": 0.72, "Vzz_axis": "along b", "isotope": "63Cu", "quadrupole_coupling_size_MHz": 3.76, "highest_NQR_line_MHz": 2.04}, "Se1": {"Vzz_1e21_V_per_m2": 5.4, "asymmetry": 0.32}, "Se2": {"Vzz_1e21_V_per_m2": 0.77, "asymmetry": 0.19}, "Se3": {"Vzz_1e21_V_per_m2": -2.96, "asymmetry": 0.06}}}, "structure": {"cell": {"a": 7.088, "b": 12.236, "c": 7.067, "beta": 109.45}, "sites": [["Y", "4i", 0.2361, 0, 0.759], ["Y", "8j", 0.2371, 0.1584, 0.2377], ["Cu", "2a", 0, 0, 0], ["Se", "2d", 0, 0.5, 0.5], ["Se", "4g", 0, 0.3346, 0], ["Se", "4h", 0, 0.1743, 0.5]], "relaxed_in": "r²SCAN", "starting_structure": "a calculated one from the Alexandria database"}, "ground_state": {"method": "r²SCAN", "program": "dft", "energy_above_hull_meV_per_atom": 0, "magnetic_order": "none"}, "notes_on_the_results": {"notes": ["At Cu, a coarser mesh of k-points changes the gradient by 9%.", "By Löwdin's projections, Cu's d orbitals hold 9.61 electrons, and dxy + dx²−y² − (dxz + dyz)/2 − dz² is 0.00, with z along the axis of Vzz. These counts move charge from anions to cations, so they compare only between sites with like neighbours, and to about 0.03 electron. A positive imbalance makes Vzz more positive, but uneven p orbitals, which aren't counted, often outweigh it.", "At Y1, Y2, Se1, Se2 and Se3, a coarser mesh of k-points may change the gradient by up to a quarter, or by 0.04 × 10²¹ V/m² where it is small."]}, "run_times": {"this_property": ["r²SCAN single point with electric field gradients, 2 runs (12 atoms): 19 s (288 k-points) and 39 s (9×9×9 k-mesh) on 16 vCPUs (AMD EPYC).", "r²SCAN single point (12 atoms, 288 k-points): 24 s on 16 vCPUs (AMD EPYC).", "Together these used 22 vCPU-minutes."]}}